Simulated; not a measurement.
{"formula": "HgCdS2", "space_group": "Pmn2_1", "property": "point defect", "of": {"defect": "Li on Cd's site"}, "method": {"name": "r²SCAN+rVV10 supercell at one k-point, searched from several starting structures in PBEsol, corrected for its size, and set against HSE06's band edges", "program": "VASP 6.6.1, with our DFT code for the band edges and the permittivity, and pydefect 0.10.1 for the correction", "known_error": "Twenty-four acceptors' levels were 0.26 eV from measured ones on average, and mostly too deep; formation energies were 0.5 eV off for Schottky and Frenkel pairs, nearly all in halides, and a like calculation of neutral oxygen vacancies was 0.8 eV off."}, "notes": ["Charges from +1 to −1 were calculated, in a supercell of 48 atoms whose images lie 9.9 Å apart. There, at one mean-value k-point, away from Γ, VASP relaxed eight defect structures with PBEsol, and then, with r²SCAN+rVV10, the best at each charge that the defect held. A relaxation stops, often at its first step in the second functional, once it is predicted to gain under 4 meV more in the first or 8 meV in the second, and that gain is counted. One that runs out of steps may have up to 50 meV left. The size correction (after Kumagai and Oba) uses a static permittivity of 12.4 to 14.1 by axis.", "This Li has no valence electron left to give once the defect's charge is −1, so at +1 the further holes are on the host's atoms, some of which may have formed a new bond. Only the nearest neighbours are listed, so longer bonds may be left out.", "The remaining notes are on the crystal's structure and ground state.", "Without spin–orbit coupling, a narrow gap in r²SCAN+rVV10 of a compound of Sb, Te, Hg or Tl can be too wide as well as too narrow."], "structure": {"cell": {"a": 4.162, "b": 7.18, "c": 6.78}, "sites": [["Hg", "2a", 0, 0.0849, 0], ["Cd", "2a", 0, 0.4174, 0.4981], ["S", "2a", 0, 0.0846, 0.6222], ["S", "2a", 0, 0.4207, 0.1242]], "relaxed_in": "r²SCAN+rVV10", "starting_structure": "a calculated one from the Alexandria database"}, "values": {"host_band_gap_eV": 1.24, "stable_charges": [1, -1], "transition_levels": [{"charges": "+1/-1", "above_valence_band_eV": 0.26, "below_conduction_band_eV": 0.98}], "formation_energy_with_fermi_level_at_valence_band_top_eV": {"+1": 0.51, "-1": 1.04}, "formation_energy_with_fermi_level_in_mid_gap_eV": 0.42, "growth_for_these_energies": {"favours_the_defect": "most", "chemical_potentials_from_elements_at_0_K_eV": {"Li": -2.27, "Cd": -1.57}, "in_equilibrium_with": ["the phases into which the crystal would decompose, in its place", "elemental S", "solid HgS from the Materials Project", "solid Li₂S from the Materials Project"]}}, "ground_state": {"method": "r²SCAN+rVV10", "program": "our DFT code", "energy_above_hull_meV_per_atom": 25, "magnetic_order": "none"}, "notes_on_the_results": {"notes": ["Aligned by the mean electrostatic potential, HSE06's valence-band top lies 0.35 eV below r²SCAN+rVV10's, and its conduction-band bottom 0.29 eV above r²SCAN+rVV10's, whose gap is 0.61 eV with the supercell's settings. These values leave out spin–orbit coupling, which narrows the ground state's gap by 0.02 eV. Unless it is said below, a deep level stays put while those edges move, so its depth changes by that edge's shift.", "The level (+1/−1) takes more than one electron at once (negative U), and there the charge 0 lies 0.22 eV higher by a hydrogen-like estimate.", "At a charge of −1, it has 4 S at 2.44 Å, where Cd had 4 S at 2.53 Å. At a charge of +1, it has 4 S at 2.29 to 2.40 Å, where Cd had 4 S at 2.53 Å, and lies 0.4 Å off the site, and 2 S atoms have moved 1.0 to 1.1 Å off their sites.", "These energies put the crystal 25 meV per atom above its competing phases of other formulas, which is within the functional's error, so it is taken as level with them, which narrows the chemical potentials' range or fixes them.", "With the Fermi level less than 0.20 eV below the conduction-band bottom its energy is below zero, so it would form until it had pushed the Fermi level back."]}, "run_times": {"this_property": ["Our DFT code, r²SCAN single point, 2 runs (8 atoms): 9 s (54 k-points) and 19 s (180 k-points) on 4 vCPUs (AMD EPYC).", "Our DFT code, r²SCAN single point with band energies (8 atoms, 128 k-points, bands at 142 k-points): 17 s on 16 vCPUs (AMD EPYC).", "Our DFT code, r²SCAN single point with band energies, 2 runs (8 atoms, bands at 4 k-points): 15 s (108 k-points) and 17 s (128 k-points) on 4 vCPUs (AMD EPYC).", "Our DFT code, HSE06 single point (8 atoms, 108 k-points): 58 s on 16 vCPUs (AMD EPYC).", "Our DFT code, r²SCAN DFPT Γ-point phonons, permittivity and Born charges with their ground state (8 atoms, 180 k-points, further k-points of its own for the field's response): 65 s on 16 vCPUs (AMD EPYC).", "pydefect, finite-size charge corrections, 7 runs: 2 s each on 4 vCPUs (AMD EPYC), summing to 14 s.", "Its runs, timed or not, include those on the perfect crystal, and any on an element, but not those behind its hull of competing phases."]}}